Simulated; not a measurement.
{"material": "amorphous SiO₂/largely crystalline HfO₂ with an oxide layer of 75% Sn and 25% Ce", "family": "dipole layers between amorphous silica and largely crystalline hafnia", "design": {"dopant": "Sn", "codopant": "Ce", "share": 25}, "added_cations_1e14_per_cm2": {"Ce": 1.81, "Sn": 5.44}, "method": "Learned potentials made this structure. NEP89 quenched the two films, and PET-MAD relaxed them, and then, with every mass set to 25 u, melted the middle of the stack at 5000 K, held it at 3200 K for 4.5 ps, cooled it to 1400 K in 9 ps and then to 100 K, and relaxed it. r²SCAN at 500 eV (PAW, Γ point, dipole correction) then relaxed it for up to 12 steps, towards 0.12 eV/Å. Atoms tagged 0 stayed where the potentials put them, and those tagged 2 moved as one body. The undoped stacks' and crystalline oxides' values were calculated beforehand in the DFT code, with the same PAW files. A threshold shift is the vacuum step of a blank, which is the same stack with a layer of HfO₂, less this stack's.", "check_against_measurements": "This method missed its check: for six elements, differences between mean shifts were 0.32 V off, where 0.25 was allowed and predicting no change gives 0.44. That supports a large change's direction, and not its size. The other quantities are unchecked. No measured shift was compared for Ce. No measured shift was compared for Sn.", "limits": "There is no silicon channel, gate metal or fixed charge, and the layer was put at the interface by hand. The potentials have no explicit long-range electrostatics. PET-MAD's energies favour large dipoles more than r²SCAN's do, so it probably exaggerates differences between layers. The slab's free faces can set its gap. The melt's height is fixed by an assumed volume for each oxide, which the added thickness mostly repeats.", "note": "This is one small glass. Its step scatters from glass to glass by 0.6 to 1.2 V, depending on the layer, so only the mean of many is a prediction. A state's shares are as the DFT code divides it among the atoms, and another division would give other shares.", "zero_of_the_shifts": "The blank only adds HfO₂ to HfO₂, which should shift nothing, yet its vacuum step lies 0.26 ± 0.05 V from that of the stack with no layer, for an unknown cause. So the zero of these shifts is unsure by about that much, and those from the blank were mostly more negative than the measured ones. This layer's mean shift is negative from the blank and positive from the stack with no layer, so the calculation doesn't show which way it moves a threshold.", "threshold_shift_of_all_cells_V": {"mean": -0.17, "standard_error": 0.061, "cells": 120, "mean_from_the_stack_with_no_layer": 0.108}, "r2SCAN": {"vacuum_step_hafnia_less_silica_eV": -1.371, "slab_gap_eV": 1.893, "highest_filled_state_shares": {"O": 0.95, "Si": 0.0, "Hf": 0.05, "Sn": 0.0, "Ce": 0.0}, "lowest_empty_state_shares": {"O": 0.06, "Si": 0.0, "Hf": 0.01, "Sn": 0.0, "Ce": 0.94}, "threshold_shift_V": -0.42, "largest_force_left_eV_per_angstrom": 0.076, "dopants": {"Ce": {"effective_coordination_number": 5.69, "oxygen_bond_angstrom": 2.274, "share_of_its_oxygens_on_Si": 0.0, "share_of_its_oxygens_on_Hf": 0.86}, "Sn": {"effective_coordination_number": 4.63, "oxygen_bond_angstrom": 2.015, "share_of_its_oxygens_on_Si": 0.43, "share_of_its_oxygens_on_Hf": 0.38}}, "Si_O_Si_bridges": 40, "oxygens_on_one_Si": 16, "O_O_bonds": 0}, "structure_from_the_learned_potentials": {"cell_angstrom": [10.5, 10.5, 30.0], "elements": "O O Si O Si O Si O O O O Si O Si O O Si O O O O O O Si O O O O Si O O O Si Si Si O O Si O O Si O Si O O Si Si O O Si O Si Si O Si Si O O O O O O O O O O O Si O O Si Si Hf O O Hf O Hf Hf O O O O O O Hf O Hf O O O O O Hf Hf O Hf Hf O O Hf Hf O O Hf Hf Hf O O Hf O Hf O O O O O O Hf Hf O O O Hf O Hf O O O O O O O O O O O O Hf O O O Hf Hf O Sn O Sn O Ce O O O Sn O O Sn O Ce O O O O O Sn O O Sn", "tags": "111000110001001010101111110011110111101001001100010100001011100110110101222222112212222211212222122111211211212111222212121211211121111121121121111111111111111111111111", "positions_angstrom": [[3.606, 0.106, 10.413], [3.024, 5.012, 10.438], [0.627, 6.089, 11.079], [10.055, 2.446, 9.278], [4.059, 4.326, 6.328], [10.076, 6.903, 8.12], [3.03, 7.82, 17.588], [7.722, 1.174, 12.601], [9.13, 8.247, 6.242], [6.52, 6.773, 8.083], [8.006, 0.011, 6.174], [9.4, 9.32, 17.152], [5.602, 4.932, 6.263], [1.937, 6.441, 6.021], [1.179, 7.259, 10.073], [5.473, 0.71, 6.911], [5.782, 5.947, 13.466], [7.048, 4.171, 8.315], [4.423, 5.754, 12.607], [9.766, 10.467, 8.027], [9.03, 0.287, 10.522], [5.386, 8.373, 9.965], [1.842, 2.163, 10.322], [4.911, 9.687, 10.807], [5.435, 4.97, 9.953], [9.711, 6.604, 11.723], [3.003, 5.303, 5.483], [2.064, 6.485, 7.646], [8.648, 10.423, 12.074], [7.028, 6.374, 12.466], [4.276, 2.765, 9.818], [6.119, 4.674, 14.387], [3.913, 1.186, 6.755], [8.156, 6.455, 11.297], [6.864, 4.199, 9.899], [2.82, 3.644, 12.765], [1.679, 5.958, 12.324], [9.46, 9.825, 6.537], [8.059, 5.064, 10.514], [7.665, 1.368, 8.368], [1.809, 9.397, 6.278], [7.922, 7.65, 10.212], [6.841, 5.403, 7.26], [6.835, 9.361, 8.287], [0.852, 1.983, 16.964], [0.467, 3.013, 10.546], [6.793, 7.977, 9.142], [0.389, 10.054, 5.753], [3.007, 0.001, 6.045], [3.207, 1.538, 9.758], [3.948, 2.685, 6.036], [4.04, 4.328, 9.399], [1.074, 7.456, 8.481], [0.328, 6.162, 5.716], [9.141, 1.09, 9.043], [9.542, 6.713, 6.594], [1.861, 4.21, 15.338], [3.537, 4.511, 7.809], [6.114, 0.302, 10.788], [6.954, 2.797, 10.658], [0.447, 4.639, 10.34], [3.166, 1.264, 8.2], [1.465, 8.93, 7.841], [7.365, 8.86, 15.173], [1.616, 7.183, 17.171], [2.218, 7.992, 5.516], [0.067, 2.754, 12.103], [6.468, 1.639, 11.651], [8.254, 5.712, 6.48], [4.61, 9.177, 12.302], [6.946, 0.243, 7.417], [3.057, 5.086, 12.079], [9.842, 8.919, 24.08], [2.838, 2.422, 22.511], [8.087, 4.826, 24.507], [8.09, 1.011, 22.992], [9.836, 2.424, 22.508], [4.589, 1.011, 22.995], [6.434, 7.716, 16.758], [10.367, 4.385, 19.722], [2.838, 7.669, 22.495], [1.09, 10.063, 24.512], [6.306, 4.061, 18.669], [8.093, 10.068, 24.513], [9.84, 5.142, 22.692], [6.34, 8.92, 24.084], [6.338, 10.396, 22.703], [1.091, 6.257, 22.975], [4.739, 2.594, 15.751], [9.861, 9.659, 18.694], [4.586, 10.067, 24.517], [1.084, 1.763, 20.766], [9.845, 7.67, 22.492], [2.84, 3.675, 24.093], [6.339, 3.678, 24.088], [8.087, 2.382, 24.464], [1.075, 5.8, 18.725], [9.838, 3.676, 24.09], [9.841, 10.396, 22.696], [3.336, 1.591, 18.585], [7.927, 0.166, 19.068], [6.307, 7.928, 20.359], [4.591, 2.38, 24.468], [4.508, 1.221, 20.837], [6.35, 2.717, 20.355], [1.09, 1.01, 22.99], [9.761, 2.673, 20.42], [1.28, 6.575, 20.732], [1.09, 7.621, 24.451], [4.581, 0.023, 19.109], [1.09, 4.82, 24.508], [9.922, 8.299, 20.433], [7.965, 6.595, 20.807], [4.71, 6.511, 20.879], [6.34, 5.143, 22.687], [8.092, 7.627, 24.446], [6.335, 2.422, 22.508], [2.841, 5.14, 22.694], [2.758, 8.107, 20.505], [8.09, 6.26, 22.973], [2.297, 1.609, 14.504], [4.591, 4.824, 24.509], [6.168, 6.699, 18.722], [2.839, 8.918, 24.083], [10.094, 5.002, 17.327], [5.983, 4.085, 16.311], [1.085, 2.377, 24.465], [1.154, 9.205, 20.714], [6.234, 1.315, 18.882], [9.856, 3.312, 14.835], [6.342, 7.673, 22.494], [6.214, 9.324, 18.522], [8.004, 3.834, 20.618], [4.596, 9.116, 20.603], [8.048, 1.258, 20.85], [4.356, 4.846, 17.162], [4.593, 7.626, 24.446], [4.598, 3.771, 20.589], [4.601, 5.235, 19.186], [2.84, 10.394, 22.699], [5.087, 10.47, 14.765], [9.902, 9.997, 13.048], [4.59, 6.259, 22.973], [2.902, 2.545, 20.314], [9.92, 6.942, 19.024], [9.185, 8.557, 14.276], [3.157, 6.758, 18.914], [9.105, 5.104, 15.626], [4.392, 7.85, 16.753], [8.283, 5.365, 19.003], [7.942, 3.412, 16.457], [7.286, 5.854, 16.497], [7.71, 9.078, 12.542], [5.969, 9.08, 13.709], [8.303, 8.157, 17.386], [5.226, 2.138, 12.536], [9.444, 2.118, 16.68], [5.594, 7.237, 14.454], [2.64, 3.06, 16.803], [8.021, 9.153, 20.468], [10.295, 9.108, 15.842], [9.059, 1.967, 18.684], [3.023, 9.202, 18.505], [9.355, 6.588, 14.369], [1.135, 3.117, 13.773], [8.548, 0.267, 16.89], [2.523, 4.194, 19.05], [4.22, 1.584, 14.103]]}, "structure_after_r2SCAN": {"cell_angstrom": [10.5, 10.5, 30.0], "elements": "O O Si O Si O Si O O O O Si O Si O O Si O O O O O O Si O O O O Si O O O Si Si Si O O Si O O Si O Si O O Si Si O O Si O Si Si O Si Si O O O O O O O O O O O Si O O Si Si Hf O O Hf O Hf Hf O O O O O O Hf O Hf O O O O O Hf Hf O Hf Hf O O Hf Hf O O Hf Hf Hf O O Hf O Hf O O O O O O Hf Hf O O O Hf O Hf O O O O O O O O O O O O Hf O O O Hf Hf O Sn O Sn O Ce O O O Sn O O Sn O Ce O O O O O Sn O O Sn", "tags": "111000110001001010101111110011110111101001001100010100001011100110110101222222112212222211212222122111211211212111222212121211211121111121121121111111111111111111111111", "positions_angstrom": [[3.615, 0.137, 10.41], [3.068, 5.08, 10.44], [0.644, 6.094, 11.048], [10.055, 2.446, 9.278], [4.059, 4.326, 6.328], [10.076, 6.903, 8.12], [3.071, 8.592, 17.499], [7.775, 1.333, 12.588], [9.13, 8.247, 6.242], [6.52, 6.773, 8.083], [8.006, 0.011, 6.174], [9.214, 9.876, 17.137], [5.602, 4.932, 6.263], [1.937, 6.441, 6.021], [1.203, 7.282, 10.073], [5.473, 0.71, 6.911], [5.802, 6.215, 13.468], [7.048, 4.171, 8.315], [4.434, 5.982, 12.619], [9.766, 10.467, 8.027], [9.028, 0.324, 10.503], [5.402, 8.412, 9.972], [1.842, 2.183, 10.322], [4.903, 9.713, 10.826], [5.448, 4.984, 9.959], [9.738, 6.595, 11.698], [3.003, 5.303, 5.483], [2.064, 6.485, 7.646], [8.67, 10.566, 12.06], [7.057, 6.524, 12.459], [4.264, 2.789, 9.818], [6.131, 4.978, 14.435], [3.913, 1.186, 6.755], [8.179, 6.499, 11.293], [6.877, 4.222, 9.894], [2.986, 3.754, 12.8], [1.675, 5.922, 12.314], [9.46, 9.825, 6.537], [8.041, 5.086, 10.555], [7.665, 1.368, 8.368], [1.809, 9.397, 6.278], [7.95, 7.674, 10.19], [6.841, 5.403, 7.26], [6.835, 9.361, 8.287], [0.887, 2.55, 16.922], [0.478, 3.056, 10.516], [6.793, 7.977, 9.142], [0.389, 10.054, 5.753], [3.007, 0.001, 6.045], [3.203, 1.559, 9.753], [3.948, 2.685, 6.036], [4.051, 4.351, 9.396], [1.074, 7.456, 8.481], [0.328, 6.162, 5.716], [9.141, 1.09, 9.043], [9.542, 6.713, 6.594], [1.867, 4.687, 15.165], [3.537, 4.511, 7.809], [6.08, 0.357, 10.93], [6.998, 2.787, 10.564], [0.477, 4.673, 10.254], [3.166, 1.264, 8.2], [1.465, 8.93, 7.841], [7.342, 9.293, 15.134], [1.66, 7.951, 17.076], [2.218, 7.992, 5.516], [0.136, 2.901, 12.107], [6.488, 1.756, 11.669], [8.254, 5.712, 6.48], [4.585, 9.145, 12.294], [6.946, 0.243, 7.417], [3.14, 5.201, 12.072], [9.86, 9.813, 24.04], [2.856, 3.316, 22.471], [8.105, 5.72, 24.466], [8.108, 1.906, 22.951], [9.854, 3.318, 22.468], [4.607, 1.906, 22.954], [6.4, 8.085, 16.585], [10.396, 5.16, 19.634], [2.856, 8.564, 22.454], [1.108, 10.958, 24.472], [6.336, 4.815, 18.623], [8.111, 10.962, 24.472], [9.858, 6.036, 22.652], [6.358, 9.814, 24.044], [6.356, 11.29, 22.662], [1.109, 7.151, 22.934], [4.718, 3.035, 15.797], [9.764, 10.302, 18.619], [4.604, 10.961, 24.477], [1.114, 2.606, 20.747], [9.863, 8.564, 22.452], [2.858, 4.569, 24.052], [6.357, 4.572, 24.048], [8.105, 3.276, 24.424], [1.105, 6.566, 18.619], [9.856, 4.57, 24.05], [9.859, 11.29, 22.656], [3.344, 2.395, 18.586], [7.928, 0.919, 19.122], [6.322, 8.744, 20.316], [4.609, 3.274, 24.428], [4.546, 2.09, 20.812], [6.369, 3.537, 20.316], [1.108, 1.905, 22.95], [9.785, 3.472, 20.368], [1.279, 7.402, 20.672], [1.107, 8.515, 24.41], [4.61, 0.833, 19.131], [1.108, 5.714, 24.468], [9.977, 9.056, 20.375], [7.983, 7.42, 20.736], [4.711, 7.353, 20.811], [6.358, 6.037, 22.646], [8.11, 8.522, 24.406], [6.353, 3.316, 22.467], [2.859, 6.034, 22.654], [2.794, 8.899, 20.437], [8.108, 7.154, 22.932], [2.298, 1.963, 14.584], [4.609, 5.718, 24.468], [6.151, 7.444, 18.654], [2.857, 9.812, 24.042], [10.195, 5.708, 17.22], [6.015, 4.498, 16.387], [1.103, 3.271, 24.425], [1.188, 10.012, 20.588], [6.258, 2.141, 18.835], [9.865, 3.702, 14.776], [6.36, 8.567, 22.454], [6.255, 10.158, 18.726], [8.043, 4.654, 20.528], [4.57, 9.955, 20.63], [8.045, 2.112, 20.824], [4.423, 5.48, 17.071], [4.611, 8.521, 24.406], [4.62, 4.622, 20.54], [4.618, 6.02, 19.097], [2.857, 11.289, 22.658], [5.066, 10.902, 14.574], [9.949, 10.21, 13.006], [4.608, 7.153, 22.933], [2.927, 3.394, 20.291], [9.96, 7.692, 18.939], [9.176, 8.893, 14.289], [3.176, 7.535, 18.835], [9.14, 5.492, 15.584], [4.426, 8.542, 16.651], [8.325, 6.179, 18.936], [8.015, 3.896, 16.456], [7.329, 6.298, 16.45], [7.73, 9.252, 12.549], [5.944, 9.42, 13.66], [8.12, 8.722, 17.433], [5.335, 2.441, 12.536], [9.485, 2.575, 16.654], [5.663, 7.538, 14.433], [2.642, 3.691, 16.771], [8.089, 9.961, 20.541], [10.144, 9.584, 15.87], [9.178, 2.604, 18.659], [3.125, 9.976, 18.411], [9.389, 6.955, 14.328], [1.162, 3.418, 13.752], [8.423, 0.852, 16.849], [2.546, 4.978, 18.965], [4.204, 2.09, 14.084]]}, "run_times": ["melt and quench of 2 cells with the learned potential PET-MAD, 64 runs (168 atoms): 2,030 to 7,468 s each on 4 vCPUs (AMD EPYC, Intel Xeon).", "r²SCAN relaxation, 128 runs (168 atoms): 374 to 7,427 s each on 16 vCPUs (AMD EPYC, Intel Xeon).", "HSE06 single point, 3 runs (168 atoms): 549 to 1,929 s each on 16 vCPUs (AMD EPYC, Intel Xeon)."]}